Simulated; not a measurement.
{"formula": "RbLiMnSe2", "space_group": "I-4m2", "property": "magnetic ground state among collinear orders", "method": {"name": "r²SCAN+rVV10", "program": "dft", "known_error": "On insulators without a U in our tests, it told rightly whether a magnet has a net moment or is an antiferromagnet in 124 of 135, missed measured ordered moments by 0.4 μB on average, and gave an order to 9 of 22 that really have none. Its competing phases and elements may have used any of our builds. Put on one zero, their energies agreed within 0.13 meV per atom in nine of ten, but about one magnetic run in fifty ended in another state."}, "notes": ["The moments are spins alone, and a site's is that within a sphere whose radius is about 0.4 of its atom's shortest bond.", "Without a U, the gap in r²SCAN+rVV10 of a compound with moments on an open d shell can be several times too narrow."], "caution": "Some of these results are doubtful; see the notes after them.", "values": {"magnetic_order": "antiferromagnetic", "kind_of_order_is_decided_in_this_method": true, "net_moment_μB_per_formula_unit": 0.0, "site_moments_μB": {"Mn": [4.18, -4.18]}, "list_of_orders": [{"order": "the ground state's order (spins opposed in all of the Mn–Mn pairs at 4.23 Å and half at 7.60 Å)", "energy_meV_per_magnetic_atom": -107}, {"order": "spins opposed in half of the Mn–Mn pairs at 4.23 Å and half at 7.60 Å", "energy_meV_per_magnetic_atom": -54}, {"order": "spins opposed in none of the Mn–Mn pairs at 4.23 Å and all at 7.60 Å", "energy_meV_per_magnetic_atom": -3.2}, {"order": "parallel spins", "energy_meV_per_magnetic_atom": 0}]}, "structure": {"cell": {"a": 4.207, "c": 13.938}, "sites": [["Rb", "2a", 0, 0, 0], ["Li", "2c", 0, 0.5, 0.25], ["Mn", "2d", 0, 0.5, 0.75], ["Se", "4e", 0, 0, 0.3521]], "relaxed_in": "r²SCAN+rVV10", "starting_structure": "a calculated one, made by putting other elements into a structure from the Materials Project or the Crystallography Open Database and relaxing it with the learned potential PET-OMat"}, "ground_state": {"method": "r²SCAN+rVV10", "program": "dft", "energy_above_hull_meV_per_atom": 0}, "notes_on_the_results": {"notes": ["By their coarse meshes of k-points, the list's energies can be several meV off.", "Spins are opposed in all of the Mn–Mn pairs at 4.21 Å and in none at 5.95 Å. The spins form alternating (110) layers, 3.0 Å apart.", "This is the lowest state found from four collinear starts. The list's distances and energies, per Mn, are from rougher runs with fewer k-points, on the structure relaxed from parallel spins. With the two compared states relaxed and with the full k-points, this state lies 112 meV per Mn below parallel spins."]}}